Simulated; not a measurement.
{"formula": "NbVCo2Sn2", "space_group": "Pm", "property": "electric field gradients and quadrupole couplings", "method": {"name": "r²SCAN", "program": "dft", "known_error": "In our tests on 74 crystals, 83 quadrupole couplings of various elements lay typically 10% from the measured ones, and within 25% four times in five, though small ones can be far off."}, "notes": ["The gradients are for atoms at rest. Vzz is the tensor's principal value of largest size. A coupling is the size of eQVzz/h, for the isotope's tabulated quadrupole moment Q (Stone, IAEA, INDC(NDS)-0833, 2021). A site's number counts its element's sites in the structure's order.", "Spin–orbit coupling is left out, which can move the gradients at and beside Sn. In our tests it moved some heavy elements' by next to nothing, and Bi's in Bi₂Se₃ by over half.", "The remaining notes are on the crystal's structure and ground state.", "r²SCAN puts the magnetic metals Cr, Fe and Co too low in energy beside many of their compounds, so one that has been made can seem unstable, most of all where that element is among its competing phases.", "In an intermetallic compound, boride, carbide or silicide of a transition metal, the gap in r²SCAN can be too wide as well as too narrow."], "caution": "Some of these results are doubtful; see the notes after them.", "values": {"sites": {"Nb1": {"Vzz_1e21_V_per_m2": -0.65, "asymmetry": 0.71, "Vzz_axis": "at 55° to its shortest bond (to Co)", "isotope": "93Nb", "quadrupole_coupling_size_MHz": 5.04, "highest_NQR_line_MHz": 0.804}, "Nb2": {"Vzz_1e21_V_per_m2": -0.95, "asymmetry": 0.46, "Vzz_axis": "at 55° to its shortest bond (to Co)", "isotope": "93Nb", "quadrupole_coupling_size_MHz": 7.35, "highest_NQR_line_MHz": 1.2}, "Nb3": {"Vzz_1e21_V_per_m2": -0.36, "asymmetry": 0.29, "Vzz_axis": "at 19° to its shortest bond (to Co)", "isotope": "93Nb", "quadrupole_coupling_size_MHz": 2.81, "highest_NQR_line_MHz": 0.465}, "Nb4": {"Vzz_1e21_V_per_m2": 0.6, "asymmetry": 0.76, "Vzz_axis": "at 56° to its shortest bond (to Co)", "isotope": "93Nb", "quadrupole_coupling_size_MHz": 4.66, "highest_NQR_line_MHz": 0.74}, "V1": {"Vzz_1e21_V_per_m2": -0.31, "asymmetry": 0.77, "isotope": "51V", "quadrupole_coupling_size_MHz": 0.394, "highest_NQR_line_MHz": 0.079}, "V2": {"Vzz_1e21_V_per_m2": 0.4, "asymmetry": 0.76, "isotope": "51V", "quadrupole_coupling_size_MHz": 0.497, "highest_NQR_line_MHz": 0.1}, "V3": {"Vzz_1e21_V_per_m2": 0.49, "asymmetry": 0.62, "isotope": "51V", "quadrupole_coupling_size_MHz": 0.615, "highest_NQR_line_MHz": 0.127}, "V4": {"Vzz_1e21_V_per_m2": -0.185, "asymmetry": 0.71, "isotope": "51V", "quadrupole_coupling_size_MHz": 0.232, "highest_NQR_line_MHz": 0.047}, "Co1": {"Vzz_1e21_V_per_m2": 1.65, "asymmetry": 0.07, "isotope": "59Co", "quadrupole_coupling_size_MHz": 16.7, "highest_NQR_line_MHz": 3.59}, "Co2": {"Vzz_1e21_V_per_m2": -1.64, "asymmetry": 0.87, "isotope": "59Co", "quadrupole_coupling_size_MHz": 16.6, "highest_NQR_line_MHz": 3.27}, "Co3": {"Vzz_1e21_V_per_m2": -1.45, "asymmetry": 0.16, "isotope": "59Co", "quadrupole_coupling_size_MHz": 14.8, "highest_NQR_line_MHz": 3.15}, "Co4": {"Vzz_1e21_V_per_m2": -1.68, "asymmetry": 0.93, "isotope": "59Co", "quadrupole_coupling_size_MHz": 17.1, "highest_NQR_line_MHz": 3.32}, "Co5": {"Vzz_1e21_V_per_m2": 1.61, "asymmetry": 0.89, "isotope": "59Co", "quadrupole_coupling_size_MHz": 16.3, "highest_NQR_line_MHz": 3.2}, "Co6": {"Vzz_1e21_V_per_m2": 1.67, "asymmetry": 0.06, "isotope": "59Co", "quadrupole_coupling_size_MHz": 17.0, "highest_NQR_line_MHz": 3.64}, "Co7": {"Vzz_1e21_V_per_m2": 0.082, "asymmetry": 0.33, "isotope": "59Co", "quadrupole_coupling_size_MHz": 0.83, "highest_NQR_line_MHz": 0.176}, "Co8": {"Vzz_1e21_V_per_m2": 1.7, "asymmetry": 0.04, "isotope": "59Co", "quadrupole_coupling_size_MHz": 17.3, "highest_NQR_line_MHz": 3.7}, "Sn1": {"Vzz_1e21_V_per_m2": -3.59, "asymmetry": 0.14}, "Sn2": {"Vzz_1e21_V_per_m2": 2.66, "asymmetry": 0.94}, "Sn3": {"Vzz_1e21_V_per_m2": -1.8, "asymmetry": 0.86}, "Sn4": {"Vzz_1e21_V_per_m2": -2.25, "asymmetry": 0.2}, "Sn5": {"Vzz_1e21_V_per_m2": -2.62, "asymmetry": 0.72}, "Sn6": {"Vzz_1e21_V_per_m2": 2.75, "asymmetry": 0.14}, "Sn7": {"Vzz_1e21_V_per_m2": 3.25, "asymmetry": 0.32}, "Sn8": {"Vzz_1e21_V_per_m2": -2.1, "asymmetry": 0.36}}}, "structure": {"cell": {"a": 8.271, "b": 4.14, "c": 12.409, "beta": 109.46}, "sites": [["Nb", "1a", 0, 0, 0], ["Nb", "1a", 0.2497, 0, 0.4989], ["Nb", "1a", 0.5015, 0, 0.0016], ["Nb", "1b", 0.1246, 0.5, 0.7487], ["V", "1a", 0.7507, 0, 0.5007], ["V", "1b", 0.376, 0.5, 0.2518], ["V", "1b", 0.6264, 0.5, 0.7509], ["V", "1b", 0.8758, 0.5, 0.2502], ["Co", "1a", 0.0577, 0, 0.6221], ["Co", "1a", 0.3161, 0, 0.1291], ["Co", "1a", 0.5656, 0, 0.6245], ["Co", "1a", 0.814, 0, 0.1296], ["Co", "1b", 0.1879, 0.5, 0.3724], ["Co", "1b", 0.441, 0.5, 0.8738], ["Co", "1b", 0.686, 0.5, 0.375], ["Co", "1b", 0.9334, 0.5, 0.8737], ["Sn", "1a", 0.1256, 0, 0.25], ["Sn", "1a", 0.3802, 0, 0.7489], ["Sn", "1a", 0.6275, 0, 0.2549], ["Sn", "1a", 0.8694, 0, 0.7475], ["Sn", "1b", 0.252, 0.5, 0.0032], ["Sn", "1b", 0.5055, 0.5, 0.5006], ["Sn", "1b", 0.7515, 0.5, 0.0026], ["Sn", "1b", 0.9931, 0.5, 0.4954]], "relaxed_in": "r²SCAN", "starting_structure": "a calculated one from the Open Quantum Materials Database"}, "ground_state": {"method": "r²SCAN", "program": "dft", "energy_above_hull_meV_per_atom": 17, "magnetic_order": "none"}, "notes_on_the_results": {"notes": ["By Löwdin's projections, Nb1's d orbitals hold 4.32 electrons, and dxy + dx²−y² − (dxz + dyz)/2 − dz² is −0.01, with z along the axis of Vzz; Nb2's d orbitals hold 4.32 electrons, and dxy + dx²−y² − (dxz + dyz)/2 − dz² is −0.02, with z along the axis of Vzz; Nb4's d orbitals hold 4.30 electrons, and dxy + dx²−y² − (dxz + dyz)/2 − dz² is +0.01, with z along the axis of Vzz. These counts move charge from anions to cations, so they compare only between sites with like neighbours, and to about 0.03 electron. A positive imbalance makes Vzz more positive, but uneven p orbitals, which aren't counted, often outweigh it.", "Where the asymmetry is near 1, Vzz's sign and axis say little."]}, "run_times": {"this_property": ["r²SCAN single point with electric field gradients (24 atoms, 120 k-points): 2.3 min on 16 vCPUs (Intel Xeon).", "r²SCAN single point (24 atoms, 120 k-points): 2.6 min on 16 vCPUs (Intel Xeon).", "Together these used 79 vCPU-minutes."]}}